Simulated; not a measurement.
{"formula": "CuInSe2", "space_group": "I-42d", "property": "plasma frequency and Fermi velocity", "method": {"name": "r²SCAN", "program": "The DFT code and BoltzTraP2 26.3.1", "known_error": "In our tests on 28 metals, its plasma frequencies missed the measured ones by 13% in the median and were mostly too high, most of all in the magnets Fe and FeSn, at 1.7 and 2.6 times the measured."}, "notes": ["The remaining notes are on the crystal's structure and ground state.", "r²SCAN puts Cu's and Ag's filled d levels too high, so such a compound's gap is typically 0.6 to 1.1 eV too narrow, and can close."], "caution": "Some of these results are doubtful; see the notes after them.", "structure": {"cell": {"a": 5.803, "c": 11.672}, "sites": [["Cu", "4a", 0, 0, 0], ["In", "4b", 0, 0, 0.5], ["Se", "8d", 0.2203, 0.25, 0.125]], "relaxed_in": "r²SCAN", "starting_structure": "a measured one from the Crystallography Open Database"}, "values": {"plasma_frequency_eV": null, "rms_fermi_velocity_1e5_m_per_s": null, "resistivity_times_mean_free_path_1e-16_ohm_m2": null}, "measured": ["The measured band gap is 1.04 eV, at room temperature, by spectroscopic ellipsometry, on a single crystal, taken here to be of the form with space group I-42d (Alonso et al., arXiv:cond-mat/0112048, 2001).", "A measured gap includes the effects of vibrations and of spin–orbit coupling, which usually narrow it, and an optical one is lower again by the exciton's binding. Where the gap is indirect, a value that isn't said to be direct or indirect may be the lowest direct gap."], "ground_state": {"method": "r²SCAN", "program": "dft", "energy_above_hull_meV_per_atom": 0, "magnetic_order": "none"}, "notes_on_the_results": {"notes": ["A gap has been measured in this crystal, though the bands that are used here have none. So it may really be no metal, and the results hold only for the calculated state.", "BoltzTraP2 interpolated the bands from 1590 irreducible k-points. The sums over the Fermi surface are at 300 K, without spin–orbit coupling. The plasma frequency is Drude's, unscreened. All electrons are taken to have one mean free path λ, which isn't calculated. Correlations that make electrons heavier are left out. The figures below failed a check, so they are only a guide, and aren't given as values.", "The plasma frequency is 0.15 eV in the ab plane and 0.15 along c, with a root mean square of 0.15. The root-mean-square velocity is 4.79 × 10⁵ m/s.", "The resistivity times λ is 14000 × 10⁻¹⁶ Ω m² in the ab plane and 14000 along c, with a harmonic mean of 14000. A product of over 999 isn't given as a value, since it is only rough, and the k-mesh's noise can make it far too low.", "With under 0.02 states per eV and atom at the Fermi level the sums are unsure, since the k-meshes may miss or misjudge such small pockets of carriers. The valence and conduction bands overlap by next to nothing, if at all, so the number of carriers depends strongly on the temperature.", "These figures aren't settled: between the two densest k-meshes that were used, the plasma frequency differs by 7%.", "A plasma frequency under 0.2 eV may be mostly the k-mesh's noise.", "These figures fail our check of the slopes at some points, where the interpolated ones are about 13% too steep."]}, "run_times": {"this_property": ["r²SCAN single point with band energies, 2 runs (8 atoms, 245 k-points): 17 s (bands at 46 k-points) and 26 s (bands at 105 k-points) on 4 vCPUs (AMD EPYC).", "r²SCAN single point with band energies, 7 runs (8 atoms, 245 k-points): from 36 s (bands at 320 k-points) to 2.9 min (bands at 1,590 k-points) on 16 vCPUs, summing to 7.5 min.", "BoltzTraP2, band interpolation and Boltzmann transport, 5 runs (8 atoms, 4 bands): from 2 s (105 irreducible k-points) to 18 s (1,590 irreducible k-points) on 4 vCPUs (AMD EPYC), summing to 31 s.", "Together these used 2.1 vCPU-hours."]}}